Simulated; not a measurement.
{"formula": "V4Ru5Cu", "space_group": "P4/mmm", "property": "magnetic moments under pressure", "method": {"name": "r²SCAN, from cells of slightly less and more volume with the shape and atoms relaxed, at 0 K", "program": "dft", "known_error": "In our tests of r²SCAN on three strongly magnetic metals, the net moment's fall with pressure was within 12% of the measured one in two of them, but three times too small in YFe₂, and in 29 crystals whose d ln m/d ln V was 1 or more, another meta-GGA found no magnetic order in half, and typically differed by a factor of two in the rest."}, "notes": ["The remaining notes are on the crystal's structure and ground state.", "r²SCAN can give a metal moments that are too large, or that the real one lacks, and can choose the wrong order."], "caution": "The crystal's structure or ground state is in some doubt; see the notes after the results.", "values": {"log_moment_slope_with_log_volume": 5.95, "hydrostatic_bulk_modulus_GPa": 251}, "structure": {"cell": {"a": 3.002, "c": 14.683}, "sites": [["V", "2g", 0, 0, 0.1032], ["V", "2g", 0, 0, 0.312], ["Ru", "1c", 0.5, 0.5, 0], ["Ru", "2h", 0.5, 0.5, 0.2018], ["Ru", "2h", 0.5, 0.5, 0.3975], ["Cu", "1b", 0, 0, 0.5]], "relaxed_in": "r²SCAN", "starting_structure": "a calculated one from the Open Quantum Materials Database"}, "ground_state": {"method": "r²SCAN", "program": "dft", "energy_above_hull_meV_per_atom": 33, "magnetic_order": "ferromagnetic", "kind_of_order_is_decided_in_this_method": false}, "notes_on_the_results": {"notes": ["With 2% less and more volume (steps of 0.02 in ln V), and the shape and atoms relaxed, in the same magnetic order, the pressure changes by +5.28 and −4.77 GPa, which is a bulk modulus of 251 GPa. Each 1% of volume changes a by 0.31% and c by 0.38%.", "The integral of the spin density's size, which is 0.21 μB per atom, changes by −11.32% when squeezed and by +12.48% when stretched, so d ln m/d ln V is 5.95. The net moment changes by −0.073 and +0.072 μB per formula unit.", "The remaining notes are on the crystal's structure and ground state.", "The magnetic order is undecided, since the lowest states are too close to rank with confidence."]}, "run_times": {"this_property": ["r²SCAN relaxation in a fixed cell, 5 runs (10 atoms, 676 k-points, spin-polarised): from 23 s (3 steps) to 46 s (4 steps) on 16 vCPUs (AMD EPYC), summing to 2.5 min."]}}